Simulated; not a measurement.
{"fragment": "CH3NHCH2CH2N(CH3)CH3", "formula": "C5H14N2", "face": "NiAl(100)", "about": "Part of a network of reactions for the thermal atomic layer deposition of NiAl on itself. The slab was cut from the crystal at rev-vdW-DF2's lattice (a = 2.881 Å), and is 8.6 Å thick, with its lowest 57% of atoms held and Al outermost. In rev-vdW-DF2 its surface energy is 26% above that of the lowest face that was tried, (110), at chemical potentials midway between those of the film's equilibria with its two neighbouring solids. In rev-vdW-DF2's tests of this slab with Cl, CO and an adatom, a finer k-mesh than the energies' moved an energy of adsorption by up to 0.02 eV (1.4%), a wider cell (where the site was the same) by 0.007 eV (0.4%), and more held layers by 0.03 eV (1.9%), where the percentages are of those energies' mean size.", "method": "Plane-wave PAW DFT. rev-vdW-DF2 made the structures and vibrations, from starts that learned potentials proposed, and r²SCAN+rVV10, optB88-vdW and RPBE are single points on those structures. optB88-vdW is close kin to rev-vdW-DF2, so their agreement shows little, and RPBE has no dispersion, so it binds large fragments too weakly. A star marks what is adsorbed. Each fragment is alone in its cell on a clean face, where a film that grows is crowded and rough. Energies are electronic, with no zero-point energy unless they say so. The slab is Al48Ni36, with its lowest 48 atoms held, in a cell of 1.00 nm² by 25 Å, with a dipole correction. Its k-mesh is 2×2 shifted for structures and 3×3 shifted for energies, which are extrapolated from a Gaussian smearing of 0.2 eV. Each energy had a search for lower electronic states. rev-vdW-DF2's also tested for a magnet, and the other methods have spin only where it found one. Free molecules and solids were relaxed in rev-vdW-DF2 too, in cells and meshes of their own, and each method has one cutoff for them and the slab. Atoms count as bonded within 1.22 times the sum of their covalent radii plus 0.1 Å, and hollows of different stacking aren't told apart. Wavenumbers are with the slab held still, so by the reduced mass the stretch of a bond to one of its atoms is too low, by up to about half where that atom is much the lighter.", "search": "The learned potential PET-MAD relaxed 112 starts, which were made by docking it at random sites. It then tried 96 changes to the lowest. Another learned potential relaxed 144 more starts. DFT relaxed 2 of the proposed structures.", "known_errors": ["Against 9 binding energies of H, O and small molecules on Ru, Rh and Ir, derived from measurements, the mean absolute error was 0.33 eV (29% of the mean size) in rev-vdW-DF2, 0.49 (43%) in r²SCAN+rVV10, 0.33 (29%) in optB88-vdW and 0.29 (25%) in RPBE. In rev-vdW-DF2, all of them were too strong. RPBE's error is mostly that of NH₃ and two alkanes, which it binds too weakly or not at all. In rev-vdW-DF2, 7 differences between them of over 0.2 eV (0.61 on average) were 25% off, and 100% had the right sign. So rev-vdW-DF2 missed our pass mark (0.2 eV and 25%, with differences under 50% off and 85% right in sign). Trends between faces are barely tested. No measured case had a halogen, a precursor or a large ligand, or was on Mo or a compound.", "A random 75 early fragments were searched again, about three times as hard and from another seed. In rev-vdW-DF2 that found a state over 0.1 eV lower (3% of a mean formation energy) in 6 of them, by at most 0.8 eV. The larger ones among them had had about 50 to 65 starts on PET-MAD, where later ones have 112."], "adsorption_energy_eV": {"reaction": "CH3NHCH2CH2N(CH3)CH3(g) → CH3NHCH2CH2N(CH3)CH3*", "rev-vdW-DF2": -2.09, "r²SCAN+rVV10": -2.22, "optB88-vdW": -2.16, "RPBE": -0.62, "range": "1.60 eV, 90% of their mean size (0.13 eV without RPBE)", "signs": "agree"}, "formation_energy_eV": {"reaction": "5 CH4(g) + 2 NH3(g) → CH3NHCH2CH2N(CH3)CH3* + 6 H2(g)", "rev-vdW-DF2": 2.9, "r²SCAN+rVV10": 3.39, "optB88-vdW": 2.8, "RPBE": 5.45, "range": "2.65 eV, 73% of their mean size (0.59 eV without RPBE)", "signs": "agree"}, "desorption": {"about": "Whole, by detailed balance with an ideal gas, assuming that every collision sticks with no barrier, on 15 sites a nm². It may react sooner. The adsorbate's atoms vibrate harmonically on a rigid slab, with imaginary modes and those under 50 cm⁻¹ raised to that, which understates the entropy of what is loosely bound.", "°C": [200, 300, 400], "rev-vdW-DF2_zero_point_change_on_adsorbing_eV": 0.1, "free_energy_of_adsorption_at_10_Pa_eV": {"rev-vdW-DF2": [-0.48, -0.17, 0.15], "r²SCAN+rVV10": [-0.62, -0.3, 0.01], "optB88-vdW": [-0.56, -0.24, 0.08]}, "log10_rate_constant_per_s": {"rev-vdW-DF2": [-1.3, 2.4, 4.9], "r²SCAN+rVV10": [-2.7, 1.2, 3.9], "optB88-vdW": [-2.0, 1.8, 4.4], "range": [1.4, 1.2, 1.0]}, "unbound_at_this_structure_or_too_weakly_bound_for_a_rate_in": ["RPBE"]}, "in_rev-vdW-DF2": {"bonded": "N to 1 Al (×2)", "bonds_to_the_slab_Å": {"N5–Al(s)": [2.1], "N13–Al(s)": [2.24]}, "own_bonds_Å": {"C1–N5": 1.48, "N5–C7": 1.48, "C7–C10": 1.53, "C10–N13": 1.49, "N13–C14": 1.49, "N13–C18": 1.49}, "bader_charge_e": -0.36, "bader_charges_e": {"C1": 0.28, "N5": -1.17, "C7": 0.28, "C10": 0.28, "N13": -1.09, "C14": 0.27, "C18": 0.27}, "work_function_eV": {"clean": 4.22, "with_it": 2.62}, "largest_move_of_a_slab_atom_Å": 0.24, "wavenumbers_cm-1": "75 86 92 143 154 173 184 208 223 253 292 298 321 394 430 448 488 531 785 844 883 960 993 1004 1018 1034 1072 1078 1127 1131 1164 1174 1207 1284 1293 1326 1363 1382 1397 1405 1410 1415 1419 1424 1431 1432 1435 1437 1446 2891 2895 2900 2911 2913 2941 2952 2972 2983 2986 2998 3007 3009 3087", "poses_and_their_eV_above_it_on_the_structures_mesh": [["N to 1 Al (×2)", 0.0], ["N to 1 Al (×2)", 0.09]], "structure_Å": "C1 0.00 0.00 2.95; H2 0.31 0.23 3.98; H3 -0.98 -0.51 2.95; H4 0.73 -0.68 2.48; N5 -0.07 1.25 2.15; H6 0.90 1.59 2.02; C7 -0.81 2.31 2.87; H8 -0.69 3.23 2.28; H9 -0.34 2.48 3.85; C10 -2.29 1.95 3.04; H11 -2.51 0.98 2.56; H12 -2.54 1.86 4.11; N13 -3.23 2.94 2.44; C14 -2.99 4.29 3.00; H15 -2.02 4.69 2.68; H16 -3.03 4.25 4.11; H17 -3.77 4.97 2.63; C18 -4.59 2.52 2.88; H19 -4.81 1.51 2.53; H20 -5.34 3.21 2.46; H21 -4.64 2.55 3.99; Al(s) -0.53 1.16 0.10; Al(s) -3.08 2.88 0.20"}, "run_times": ["a search for a fragment's poses with the learned potential PET-MAD (105 atoms): 597 s on 16 vCPUs (AMD EPYC).", "relaxations with a learned potential, and not DFT (105 atoms): 33 s on one shared H100.", "rev-vdW-DF2 relaxation of a slab, 3 runs (84 to 105 atoms): 53 to 168 s each on 16 vCPUs (Intel Xeon).", "rev-vdW-DF2 single point on a slab, with a search for lower electronic states, 3 runs (84 to 105 atoms): 25 to 516 s each on 16 vCPUs (AMD EPYC, Intel Xeon).", "r²SCAN+rVV10 single point on a slab, with a search for lower electronic states, 2 runs (84 to 105 atoms): 214 to 319 s each on 16 vCPUs (Intel Xeon).", "optB88-vdW single point on a slab, with a search for lower electronic states, 2 runs (84 to 105 atoms): 37 to 65 s each on 16 vCPUs (AMD EPYC).", "RPBE single point on a slab, with a search for lower electronic states, 2 runs (84 to 105 atoms): 58 to 102 s each on 16 vCPUs (Intel Xeon).", "rev-vdW-DF2 force constants of an adsorbate by finite differences in the DFT code, 4 runs (105 atoms): 418 to 647 s each on 16 vCPUs (AMD EPYC, Intel Xeon)."]}